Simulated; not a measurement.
{"formula": "KMnBi", "space_group": "P4/nmm", "property": "lattice thermal conductivity", "of": {"temperature_K": 300}, "method": {"name": "the phonons' Boltzmann equation with three-phonon, four-phonon and isotope scattering but none by spins, and wave-like tunnelling between branches, on forces from r²SCAN+rVV10", "program": "The DFT code, phono3py 4.13 and FourPhonon 1.3, with our own scripts for the force constants", "known_error": "In our test of r²SCAN near 300 K on 44 crystals that are bonded in three dimensions, it lay typically 13% above single crystals' measured values and 50% above polycrystals', and one in ten was off by a factor of 2. None of those was a metal or a magnet, or held hydrogen."}, "notes": ["The crystal is taken as perfectly ordered, and any mixing of its elements on one kind of site, as in a solid solution, would usually lower the conductivity, and greatly if their masses differ widely.", "The conductivity is a mean over directions, for the perfect lattice as it is at 0 K, whether or not that survives to this temperature.", "The force constants were fitted to the forces in 108 randomly displaced supercells, with Born charges found by perturbation theory with PBEsol+U, on the crystal as relaxed in that, with a U of 3.9 eV on Mn.", "The forces are those of the antiferromagnetic state that was calculated, at 0 K. Heat that the spins carry is left out, and so is their scattering of phonons. That scattering would lower the lattice's part, above all where the spins are disordered. In our test at 300 K, MnF₂, MnO and MnTe, and NiO and Fe₂O₃ with a U, came out at 0.7 to 1.4 times their measured conductivities, but Cr₂O₃ at 3.4 times.", "The strongest bonds set the cubic forces' share, which says little of a loosely held atom.", "The carriers' medians are weighted by the heat that each mode carries, and that of the free path needn't be the product of the other two. These medians follow whichever modes still carry the heat, so more scattering can raise them.", "The carriers' speed along a direction is only its part that way, and the figures that name no direction are of the mean.", "Branches are counted from the lowest at each wavevector.", "The phonons' mesh has 2,025 wavevectors, and a listed mode's share of the heat is that of all its equivalent wavevectors together. The modes nearest Γ also stand for the longer waves that the mesh misses, so their shares, and those of the lowest frequencies, depend on the mesh.", "Tunnelling between branches is in the conductivity, and is left out of the shares of the heat and of the medians.", "The grains' walls are taken to scatter every phonon. The values by axis within one grain include tunnelling.", "The heat capacity and the diffusivity too are the vibrations' alone.", "Wavevectors q are in the reciprocal axes of the conventional cell.", "The vibrations are calculated without spin–orbit coupling, which can shift them with such heavy atoms.", "The remaining notes are on the crystal's structure and ground state.", "The ground state's two gaps alone don't show whether spin–orbit coupling has inverted the bands.", "Without spin–orbit coupling, the gap in r²SCAN+rVV10 of a compound of Pb, Bi or Po can be far wider than the real one, as it is in PbTe and Bi₂Te₃.", "With spin–orbit coupling a gap in r²SCAN+rVV10 is usually too narrow, unless the bands are inverted, so it needn't be nearer the real one than the gap without.", "r²SCAN+rVV10 can choose the wrong magnetic order, or give one to a crystal that really has none."], "structure": {"origin_choice": 2, "cell": {"a": 4.718, "c": 8.254}, "sites": [["K", "2c", 0.25, 0.25, 0.346], ["Mn", "2a", 0.75, 0.25, 0], ["Bi", "2c", 0.25, 0.25, 0.8011]], "relaxed_in": "r²SCAN+rVV10", "starting_structure": "a calculated one from the Materials Project"}, "values": {"conductivity_W_per_m_K": 2.7, "conductivity_by_axis_W_per_m_K": {"a": 3.4, "b": 3.4, "c": 1.4}, "isotopically_pure_conductivity_W_per_m_K": 2.7, "conductivity_in_100_nm_grains_W_per_m_K": 1.7, "conductivity_by_axis_within_one_100_nm_grain_W_per_m_K": {"a": 2.1, "b": 2.1, "c": 0.69}, "frequency_below_which_heat_is_carried_in_100_nm_grains_cm-1": {"50%": 38, "90%": 102}, "percent_of_heat_by_the_lowest_three_branches_in_100_nm_grains": 77, "lattice_thermal_diffusivity_mm2_per_s": 2.1, "isochoric_heat_capacity_MJ_per_m3_K": 1.32, "heat_carriers": {"median_free_path_nm": 43, "median_speed_km_per_s": 1.5, "median_lifetime_ps": 27, "percent_of_heat_capacity_that_carries_half_the_heat": 1.3}, "heat_carriers_along_the_best_direction": {"median_speed_km_per_s": 1.2, "median_lifetime_ps": 26, "percent_of_heat_capacity_that_carries_half_the_heat": 1.0}, "heat_carriers_along_the_worst_direction": {"median_speed_km_per_s": 1.1, "median_lifetime_ps": 62, "percent_of_heat_capacity_that_carries_half_the_heat": 0.15}, "frequency_below_which_heat_is_carried_cm-1": {"50%": 30, "90%": 71}, "percent_of_heat_by_frequency_cm-1": {"0 to 20": 32, "20 to 40": 39, "40 to 60": 17, "60 to 80": 4, "80 to 100": 1, "100 to 120": 3, "over 120": 4}, "percent_of_heat_by_branch": {"1": 30, "2": 26, "3": 29, "4": 2, "5": 5, "6": 1, "7 to 18": 7}, "modes_that_carry_the_most_heat": [{"branch": 3, "at": "q = (1/15, 0, 0)", "equivalent_wavevectors": 4, "frequency_cm-1": 15, "speed_km_per_s": 3.1, "lifetime_ps": 170, "percent_of_heat": 5.4}, {"branch": 3, "at": "q = (1/15, 0, 1/9)", "equivalent_wavevectors": 8, "frequency_cm-1": 18, "speed_km_per_s": 2.7, "lifetime_ps": 110, "percent_of_heat": 4.2}, {"branch": 1, "at": "q = (1/15, 0, 0)", "equivalent_wavevectors": 4, "frequency_cm-1": 7, "speed_km_per_s": 1.4, "lifetime_ps": 490, "percent_of_heat": 3.2}, {"branch": 2, "at": "q = (1/15, 1/15, 1/9)", "equivalent_wavevectors": 8, "frequency_cm-1": 16, "speed_km_per_s": 2.0, "lifetime_ps": 100, "percent_of_heat": 1.9}, {"branch": 1, "at": "q = (1/15, 0, 1/9)", "equivalent_wavevectors": 8, "frequency_cm-1": 11, "speed_km_per_s": 1.6, "lifetime_ps": 130, "percent_of_heat": 1.8}, {"branch": 3, "at": "q = (2/15, 1/15, 1/9)", "equivalent_wavevectors": 16, "frequency_cm-1": 32, "speed_km_per_s": 2.5, "lifetime_ps": 34, "percent_of_heat": 1.6}, {"branch": 1, "at": "q = (0, 0, 1/9)", "equivalent_wavevectors": 2, "frequency_cm-1": 6, "speed_km_per_s": 1.3, "lifetime_ps": 640, "percent_of_heat": 1.6}, {"branch": 2, "at": "q = (0, 0, 1/9)", "equivalent_wavevectors": 2, "frequency_cm-1": 6, "speed_km_per_s": 1.3, "lifetime_ps": 640, "percent_of_heat": 1.6}], "heat_capacity_weighted_anharmonic_linewidth_percent_of_frequency": 1.3, "cubic_forces_at_classical_thermal_displacements_percent_of_harmonic": 23, "four_phonon_percent_of_heat_carrying_phonons_scattering": 8, "tunnelling_percent_of_conductivity": 1}, "ground_state": {"method": "r²SCAN+rVV10", "program": "dft", "energy_above_hull_meV_per_atom": 0, "magnetic_order": "antiferromagnetic"}, "notes_on_the_results": {"notes": ["The conductivity would be 10% higher without four-phonon scattering, and 2% lower in the relaxation-time approximation.", "Our own correction for the longest sound waves, which phono3py's mesh samples poorly, gives 11% of the conductivity.", "By the fitted force constants, the lowest optical mode at Γ is 52 cm⁻¹, moving the atoms mostly perpendicular to c, with 80% of its kinetic energy on Bi and 14% on Mn; and the lowest mode of the waves that double the cell, at Z, is 19 cm⁻¹, moving the atoms mostly perpendicular to c, with 72% of its kinetic energy on Bi and 19% on Mn. Under 40 cm⁻¹ the fit can be off by tens of cm⁻¹, and can hide a weak instability. A mode can be low because its atoms are heavy, so these shares needn't show which atom is held most loosely.", "A separate calculation of its harmonic spectrum, by frozen waves, found no imaginary mode at its own wavevectors."]}, "run_times": {"this_property": ["Drawing of randomly displaced supercells: 1 s on 4 vCPUs (AMD EPYC).", "r²SCAN+rVV10 single point, 112 runs (spin-polarised): from 8 s (18 atoms, 12 k-points) to 2.1 min (30 atoms, 3×3×3 k-mesh) on 16 vCPUs, summing to 41 min.", "PBEsol+U single point, 5 runs (6 atoms, spin-polarised): from 8 s (36 k-points, light settings) to 29 s (256 k-points) on 4 vCPUs (Intel Xeon), summing to 77 s.", "PBEsol+U relaxation (6 atoms, 100 k-points, spin-polarised, 5 steps): 28 s on 4 vCPUs (Intel Xeon).", "PBEsol+U search for the lowest filling of the orbitals (6 atoms, 18 k-points, spin-polarised, light settings): 7 s on 4 vCPUs (Intel Xeon).", "PBEsol+U single point with band energies, 6 runs (6 atoms, 192 k-points, spin-polarised): from 22 s (bands at 6 k-points) to 42 s (bands at 73 k-points) on 4 vCPUs (Intel Xeon), summing to 2.6 min.", "PBEsol+U DFPT permittivity and Born charges with their ground state (6 atoms, 192 k-points, 2,560-point non-uniform k-mesh for the field's response in a reduced basis, spin-polarised): 4.3 min on 16 vCPUs (Intel Xeon).", "phono3py and FourPhonon, phonon Boltzmann transport with three-phonon scattering and randomly sampled four-phonon processes, after a fit of force constants to given forces (6 atoms, 2,025 three-phonon q-points): 3.3 min on 16 vCPUs (AMD EPYC).", "Together these used 13 vCPU-hours."]}}